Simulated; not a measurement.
{"formula": "Sr4Zn3F14", "space_group": "P-62m", "property": "quasiparticle band gap", "method": {"name": "G₀W₀ from r²SCAN, without phonons or spin–orbit coupling, but for the values that name the coupling", "program": "dft", "known_error": "In our tests on 11 crystals to which it gave over 7 eV, G₀W₀ from r²SCAN missed the measured band gap by 0.45 eV on average and by up to 0.9, and was too wide in all five oxides and too narrow in three of four fluorides."}, "notes": ["For the gap with spin–orbit coupling, each band edge is moved as the coupling moves it in r²SCAN.", "Excitons absorb light below this gap: in our calculations on halides by 0.1 eV in a network with a narrow gap, as in PbI₂, and by 0.5 to 2.3 eV where the gap is wide or the complexes are separate, as in NaCl, LiF and Cs₂TiBr₆.", "The DFT code gives the quasiparticle levels, and our own scripts extrapolate them in plane waves and k-points and interpolate them onto a denser mesh of k-points."], "structure": {"cell": {"a": 6.763, "c": 7.115}, "sites": [["Sr", "2c", "1/3", "2/3", 0], ["Sr", "2e", 0, 0, 0.2382], ["Zn", "3g", 0.4582, 0, 0.5], ["F", "2d", "1/3", "2/3", 0.5], ["F", "3f", 0.7333, 0, 0], ["F", "3g", 0.7586, 0, 0.5], ["F", "6i", 0.3903, 0, 0.2325]], "relaxed_in": "r²SCAN", "starting_structure": "a measured one from the Crystallography Open Database"}, "values": {"band_gap_eV": 9.4, "gap_type": "indirect, but nearly direct", "valence_top_at": "L", "conduction_bottom_at": "Γ", "least_direct_gap_eV": 9.47, "least_direct_gap_at": "Γ", "numerical_error_eV": 0.13, "quasiparticle_weight_at_valence_top": 0.81, "quasiparticle_weight_at_conduction_bottom": 0.88, "gap_between_the_same_states_in_r²SCAN_eV": 5.65, "gap_between_the_same_states_with_bare_exchange_eV": 18.7, "band_gap_with_spin_orbit_eV": 9.4, "least_direct_gap_with_spin_orbit_eV": 9.45}, "ground_state": {"method": "r²SCAN", "program": "dft", "energy_above_hull_meV_per_atom": 6, "band_gap_eV": 5.65, "magnetic_order": "none"}, "notes_on_the_results": {"notes": ["On 24 k-points, with the screening and the empty bands cut off at 100 eV, G₀W₀'s gap is an unconverged 9.21 eV. Extrapolating the mesh, from 8 and 24 points, changes that by −0.01 eV. Extrapolating the basis, by runs with harder PAW files and cutoffs of up to 260 eV on a coarser mesh, and by a remainder that is fitted to higher cutoffs in small cells, changes it by +0.20 eV. The numerical error is about ±0.13 eV, mostly from the basis.", "Leaving out phonons usually makes so wide a gap wider than the real one, but G₀W₀ itself can fall short here, and the two errors then partly cancel: against measured gaps with the phonons' narrowing removed, G₀W₀ from r²SCAN was 0.3 eV too narrow in MgO and 0.9 in LiF.", "Spin–orbit coupling changes r²SCAN's gap by under 0.02 eV.", "The remaining notes are on the crystal's structure and ground state.", "The crystal's relaxation began in space group Cm with 21 atoms in the primitive cell, and ended within 0.03 Å of the higher symmetry of space group P-62m."]}, "run_times": {"this_property": ["G₀W₀@r²SCAN quasiparticle energies with their ground state, 4 runs (21 atoms): from 21 s (3 k-points, 727 bands, 100 eV screening cutoff) to 93 s (3 k-points, 1,455 bands, 165 eV screening cutoff) on 4 vCPUs (AMD EPYC), summing to 3.5 min.", "G₀W₀@r²SCAN quasiparticle energies with their ground state, 2 runs (21 atoms): 54 s (24 k-points, 727 bands, 100 eV screening cutoff) and 90 s (3 k-points, 2,782 bands, 260 eV screening cutoff) on 16 vCPUs (AMD EPYC).", "r²SCAN single point with band energies (21 atoms, 36 k-points, bands at 6 k-points): 20 s on 4 vCPUs (AMD EPYC).", "r²SCAN+SOC single point with band energies (21 atoms, 36 k-points, with a search for the band edges over many further k-points): 36 s on 16 vCPUs (AMD EPYC).", "Together these used 63 vCPU-minutes."]}}